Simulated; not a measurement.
{"material": "amorphous Ge₄₀S₃₃Te₂₇", "nominal_atomic_percent": {"Ge": 40.0, "S": 33.0, "Te": 27.0}, "how_its_cells_were_made": "A learned potential (a NEP) cooled 6 melts of about 100 atoms (starting temperature 1200 K) at 0.7 K/ps, under 0.3 GPa, and another, PET-MAD, annealed them. VASP, in r²SCAN+rVV10 without spin, then relaxed each glass's atoms and volume at 0 K. The melts were cooled under a load, which was chosen to bring six trial glasses near their measured densities. So fast a quench leaves more disorder than a real glass has, and the composition may really crystallise or unmix.", "cell": "Number 2 of 6. One cell's values scatter about the glass's.", "atoms_in_the_cell": {"Ge": 40, "S": 33, "Te": 27}, "structure": {"method": "A learned potential's quench, last relaxed in r²SCAN+rVV10 by our DFT code.", "cubic_cell_side_angstrom": 14.364, "positions_angstrom": {"Ge": [[5.61, 3.52, 3.68], [6.01, 5.43, 2.15], [13.31, 8.5, 1.07], [7.83, 10.93, 9.77], [11.42, 5.24, 0.38], [11.42, 11.31, 7.35], [14.02, 2.47, 0.25], [8.02, 4.02, 14.17], [1.37, 4.03, 12.32], [6.94, 2.84, 9.37], [12.57, 12.62, 9.24], [10.86, 10.02, 3.15], [1.07, 12.3, 11.58], [0.16, 11.74, 0.17], [1.72, 13.82, 8.31], [3.6, 6.62, 4.65], [10.01, 3.94, 8.03], [12.6, 13.09, 4.19], [3.84, 9.83, 7.85], [9.23, 8.19, 7.6], [7.09, 3.14, 5.59], [14.1, 14.18, 2.54], [0.53, 8.39, 12.21], [0.68, 10.26, 8.82], [4.59, 0.49, 6.84], [9.71, 0.95, 9.95], [6.6, 12.17, 4.14], [7.61, 2.17, 12.63], [13.7, 1.91, 5.29], [13.23, 4.69, 6.34], [6.34, 8.62, 11.28], [4.71, 7.52, 7.7], [1.91, 5.72, 1.64], [8.03, 7.69, 0.31], [2.55, 6.31, 10.21], [7.32, 10.98, 0.13], [8.19, 11.09, 5.87], [1.29, 7.7, 6.67], [7.25, 14.34, 3.1], [5.33, 11.86, 7.67]], "S": [[2.26, 0.69, 6.58], [9.21, 9.55, 0.6], [12.79, 14.36, 6.02], [5.57, 10.55, 10.57], [12.78, 10.74, 1.16], [5.93, 2.96, 11.33], [10.9, 1.87, 8.28], [5.68, 6.97, 5.8], [12.01, 3.36, 4.98], [13.63, 10.91, 10.45], [0.93, 11.92, 7.34], [9.61, 12.53, 6.93], [7.85, 6.7, 2.32], [8.47, 8.84, 10.77], [12.97, 7.89, 13.33], [4.36, 6.88, 2.44], [2.58, 9.73, 9.76], [0.79, 1.46, 3.62], [7.65, 0.71, 9.14], [8.54, 4.41, 9.61], [1.36, 12.86, 1.75], [10.9, 9.55, 8.56], [5.84, 4.55, 0.12], [2.52, 9.41, 5.99], [0.34, 3.08, 6.91], [1.53, 10.43, 13.32], [12.72, 0.76, 1.05], [9.72, 2.11, 11.86], [2.24, 4.0, 10.27], [7.36, 9.78, 7.61], [14.02, 8.47, 8.01], [13.89, 13.2, 13.01], [2.73, 6.23, 7.7]], "Te": [[14.1, 0.33, 9.72], [2.21, 6.35, 13.33], [4.07, 13.64, 9.38], [9.06, 8.87, 4.84], [5.22, 3.42, 7.53], [12.87, 10.64, 5.18], [11.91, 5.66, 8.38], [1.29, 8.36, 2.11], [4.26, 12.43, 5.23], [14.28, 6.55, 4.81], [8.96, 4.9, 5.84], [5.43, 6.41, 10.0], [13.63, 4.45, 1.85], [9.73, 3.46, 1.63], [2.18, 2.15, 13.96], [11.5, 7.23, 2.42], [6.68, 14.2, 13.17], [8.93, 6.09, 12.81], [10.63, 13.09, 10.9], [5.66, 8.45, 13.81], [8.6, 13.65, 0.81], [5.17, 1.31, 2.4], [3.31, 3.88, 4.67], [10.2, 12.79, 3.33], [8.45, 0.97, 5.21], [13.18, 3.43, 12.3], [5.88, 10.48, 2.38]]}}, "density": {"method": "The volume that VASP's r²SCAN+rVV10 gave after the learned potential's quench.", "known_error": "It was about 4% under the measured density in 32 chalcogenide glasses and films.", "g_per_cm3": 4.15}, "thermal_conductivity": {"method": "Calculated by the harmonic theory of Allen and Feldman, in r²SCAN+rVV10 without spin, by our plane-wave PAW DFT code. That relaxed the cell's atoms again at its volume, to 0.003 eV/Å, and found its force constants by perturbation theory, at 300 eV and Γ. They were interpolated to 4×4×4 wavevectors, with the long-ranged forces of the Born charges. A mode's diffusivity sums its couplings to the others by the heat flux, and we gave that sum's delta function a Gaussian's standard deviation of 0.46 meV, which is four spacings of the lower half of the modes. The modes have Bose–Einstein statistics, and the structure is frozen at every temperature. Anharmonicity, the long free paths of sound waves, any electrons' heat and a film's interfaces are left out.", "known_error": "It usually reads low, and it failed its check on changes. For about 35 chalcogenide glasses and films at room temperature, it gave a median of about 0.75 of the measured value, and 0.6 to 1.15 for eight in ten. Most bulk selenides read about 0.7, as did Ge₂Sb₂Te₅, the best-measured film, while one laboratory's films and two Te-rich glasses mostly read high. It followed the changes among bulk Ge–Ga–Se glasses, but among like tellurides it did worse than assuming none. Other temperatures are unchecked, and many such glasses soften or crystallise below 600 K.", "at_300_k_w_per_m_k": 0.153, "along_x_y_and_z_at_300_k_w_per_m_k": [0.126, 0.161, 0.172], "by_temperature_w_per_m_k": {"100 K": 0.134, "150 K": 0.144, "200 K": 0.149, "250 K": 0.151, "300 K": 0.153, "400 K": 0.154, "500 K": 0.155, "600 K": 0.156}}, "dielectric_response": {"method": "Perturbation theory in r²SCAN+rVV10 by our DFT code, on one shifted k-point, with the ions' part from the harmonic modes at Γ. One soft mode can dominate that part in a cell.", "known_error": "These weren't checked against measurements, and defect levels in a quenched cell's gap can inflate them. In 99 chalcogenide cells the electronic constant was a median 6% above that of a method in VASP, and the static one 9%. In this cell, the program warned that the k-points may be too few for this response.", "electronic_dielectric_constant": 8.79, "static_dielectric_constant": 14.5, "mean_born_charges_e": {"Ge": 2.27, "S": -1.85, "Te": -1.1}}, "run_times": ["r²SCAN+rVV10 relaxation, perturbation theory with a field and Allen–Feldman sums in our DFT code (100 atoms): 819 s on 16 vCPUs (AMD EPYC)."]}